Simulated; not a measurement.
{"formula": "La3Pt4In7", "space_group": "C2/m", "property": "orbital make-up of the electronic states", "method": {"name": "r²SCAN, with Löwdin's projections of the states", "program": "our DFT code", "known_error": "In our tests on 61 crystals, our DFT code and VASP agreed within 0.05 eV on a centre and 1 point on a share nine times in ten, but another choice of orbitals often changes a share by 10 to 60% of itself, and typically moves a centre by 0.1 eV, or by 0.3 for an early metal's d and 0.7 for a metal's p."}, "notes": ["Our DFT code projects the states on free atoms' orbitals, made orthogonal by Löwdin's method, and our own script averages over energy, so counts and shares are approximate.", "A shell's centre is the mean energy of the middle 80% of its filled states, over all its element's atoms, and its marks are the means around their 10% and 90% points. Its count includes its share of the bonds, so a formally empty shell has one too.", "Energies are from the Fermi level, and states are counted down to −12 eV, or −17 for La 5d, In 5s and In 5p. A shell may have gaps between its marks, so its centre is a mean and needn't be a level. Weight in a distant band can pull a mark far out, and the centre too.", "Densities of states are of both spins, and are converged to about 5%, except beside narrow peaks and in dips. Those at the Fermi level are averaged over about 0.1 eV, so beside a steep edge they take in its tail.", "The rest of the states lies in shells that aren't named, such as most elements' outer s, or in no orbital, as between the atoms. Most metals' empty p shells aren't projected on, so their neighbours' counts and shares take in part of that weight.", "The d shell of La is wide enough to take in part of the neighbours' states, so its weight in the filled states and at the Fermi level can be too high.", "The f shell of La is empty in the free atom, so its count is mixed in from other states, and its weight in the filled states and at the Fermi level depends much on the projection.", "These states are calculated without spin–orbit coupling, which would split In 5p and Pt 5d."], "values": {"filled_shells": {"La 5d": {"electrons_per_atom": 2.1, "centre_eV": -2.57, "lower_mark_eV": -6.3, "upper_mark_eV": -0.3}, "La 4f": {"electrons_per_atom": 0.2, "centre_eV": -1.84, "lower_mark_eV": -4.2, "upper_mark_eV": -0.2}, "Pt 5d": {"electrons_per_atom": 9.0, "centre_eV": -3.31, "lower_mark_eV": -4.5, "upper_mark_eV": -2.1}, "In 5s": {"electrons_per_atom": 1.1, "centre_eV": -5.84, "lower_mark_eV": -8.4, "upper_mark_eV": -1.7}, "In 5p": {"electrons_per_atom": 2.0, "centre_eV": -3.05, "lower_mark_eV": -6.9, "upper_mark_eV": -0.5}}, "states_at_the_fermi_level_per_eV_per_atom": 0.49, "mean_states_per_eV_per_atom_in_ranges_from_the_fermi_level": {"−1.5 to 0 eV": 0.51, "−0.3 to 0 eV": 0.47, "0 to 0.3 eV": 0.49, "0 to 1.5 eV": 0.47}, "shares_at_the_fermi_level_percent": {"In 5p": 40, "La 5d": 31, "Pt 5d": 12, "In 5s": 6, "La 4f": 4, "the rest": 8}, "states_at_the_fermi_level_per_eV_per_atom_of_its_element": {"La 5d": 0.69, "La 4f": 0.09, "Pt 5d": 0.2, "In 5s": 0.055, "In 5p": 0.39}}, "structure": {"cell": {"a": 16.855, "b": 4.541, "c": 10.205, "beta": 123.81}, "sites": [["La", "2a", 0, 0, 0], ["La", "4i", 0.3077, 0, 0.2986], ["Pt", "4i", 0.1184, 0, 0.8441], ["Pt", "4i", 0.3384, 0, 0.7262], ["In", "2c", 0, 0, 0.5], ["In", "4i", 0.162, 0, 0.4294], ["In", "4i", 0.3186, 0, 0.9719], ["In", "4i", 0.4944, 0, 0.7121]], "relaxed_in": "r²SCAN", "starting_structure": "a calculated one from the Alexandria database"}, "ground_state": {"method": "r²SCAN", "program": "our DFT code", "energy_above_hull_meV_per_atom": 10, "magnetic_order": "none"}, "notes_on_the_results": {"notes": ["Within 1.5 eV of the Fermi level the density of states, per eV and atom and averaged over about 0.1 eV, is highest (0.60) at −0.90 eV. Within 1.5 eV of the Fermi level it is lowest (0.39) at the lower end of that range."]}, "run_times": {"this_property": ["Our DFT code, r²SCAN single point with density of states (14 atoms, 9×9×9 k-mesh, 16×16×16 k-mesh for the density of states): 4.8 min on 16 vCPUs (AMD EPYC)."]}}